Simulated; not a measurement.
{"material": "TiSi on AlGaSb₂(001)", "family": "semiconductors under one contact", "design": {"semiconductor": "AlGaSb2", "face": "(001)", "contact": "TiSi"}, "name": "TiSi on AlGaSb₂(001)", "semiconductor": "AlGaSb2", "semiconductor_face": "(001)", "contact": "TiSi", "contact_structure": "FeB type", "contact_space_group": "Pnma", "spin": "none, so any magnetic order is left out", "terminating_element": null, "segregated_element": null, "method": "Periodic cells of alternating semiconductor and contact, each with two interfaces and its own orientation of the contact, which takes the strain. The learned potential PET-MAD chose each cell's endings and arrangement. Our DFT code then relaxed all but the semiconductor's middle in r²SCAN (PAW, 480 eV). A barrier joins r²SCAN's Fermi level to the bulk's HSE06 band edges through the electrostatic potential in that middle, with spin–orbit coupling in the valence edge. It and the interface energy are means of the cell's two interfaces. The interface energy is against the bulk semiconductor and the strained contact, whose strain energy is the learned potential's, at the chemical potentials given, which are in the middle of any range that is left free, and against the pure element for any added atoms. That with no reservoir has each cell at the potentials that favour it least, of those that the two crystals allow with the difference between the two mixed elements held as given. A relaxation has settled once its forces are under 0.12 eV/Å and the next step promises under 0.03 eV, or once they are under 0.35 eV/Å and two steps have gained under 0.03 eV.", "check_against_measurements": {"summary": "The calculated electron barriers were compared with 84 published values, for cleanly laid metals and a few silicides on 16 semiconductors, and their difference between two semiconductors under one contact was 0.42 eV off (root mean square), or 0.38 eV without two partly finished cases. Diamond, SiC, GaN and ZnO were then set aside, as their barriers had been 0.6 to 1.2 eV off in separate checks of changing the contact, and on the other eleven it was 0.30 eV off, against 0.58 eV for predicting none, with barriers that were 0.16 eV too low on average, and nearly 0.4 eV on ZnS, ZnTe and CdTe. The difference between two contacts on one III–V crystal was worse than predicting none, and so was that between two nitrides or other such compounds on Si or Ge. On Ge, counting a later comparison, six of the seven contacts that were calculated under 0.35 eV measure 0.49 to 0.60. The ordered alloys, InAs, GaSb, AlSb, AlP, BP, BAs, BeTe, CdSe, the polar faces of CdS, compound contacts on any of these but Si and Ge, hole barriers, interface energies and the effect of changing the face are unchecked.", "properties": {"electron barrier": {"bar": "missed, with an error in a change of 0.42 eV, against a bar of 0.40 and 1.50 for predicting no change, once two partly finished cases are counted", "least_change_taken_as_resolved": "0.45 eV"}}, "failed": {"a barrier's change between two contacts on one III–V crystal": "an error in a change of 0.22 eV, against a bar of 0.40 and 0.17 for predicting no change", "a barrier's change between two nitrides or other such compounds on Si or Ge": "an error in a change of 0.36 eV, against a bar of 0.40 and 0.26 for predicting no change"}}, "notes": ["every interface is clean and at 0 K; the search lets the outer 3 to 4 Å of each crystal mix, which for a reactive metal can take up most or all of the contact, as that may be only 11 Å thick", "the search is short and can miss the lowest arrangement, and the barriers have no image lowering or band bending", "the k-mesh is shifted to leave out the zone's centre, so states at a band's very edge aren't sampled; a negative barrier means that the Fermi level lies in the band, and its size is rough", "VASP supplied the band edges' small steps from the k-mesh to the true extrema, and the spin–orbit shift", "the two mixed elements' chemical potentials differ as the energies of formation of AlSb and GaSb do, or as nearly as the contact allows", "AlGaSb₂ is an ordered crystal, which stands for the alloy with equal parts", "a parent compound's calculated gap is 0.2 to 0.4 eV too narrow, so this crystal's is probably narrower than the real alloy's"], "caution": "Some of these results are doubtful; see the notes after them.", "electron_barrier_eV": 0.46, "hole_barrier_eV": 0.39, "hse06_band_gap_eV": 0.85, "interface_energy_J_per_m2": 1.36, "interface_energy_with_no_reservoir_J_per_m2": 1.77, "values_are": "means over the cells", "cells_without_a_result": 0, "barrier_standard_error_eV": 0.08, "barrier_standard_error_is": "from the 0.14 eV by which such a contact's cells usually scatter", "chemical_potentials_against_the_elements_eV": {"Al": -0.3, "Ga": -0.23, "Sb": -0.23, "Ti": -0.8, "Si": -0.8}, "cells": [{"contact_face": "(011)", "contact_strains_percent": [-0.1, -5.3], "area_angstrom2": 38.0, "formula": "Al8Ga8Sb16Si16Ti20", "electron_barrier_eV": 0.41, "hole_barrier_eV": 0.44, "interface_energy_J_per_m2": 1.03, "rough_electron_barriers_at_the_semiconductors_upper_and_lower_faces_from_the_field_in_its_middle_eV": [0.23, 0.59], "k_mesh": [4, 4, 1], "largest_force_eV_per_angstrom": 0.1, "relaxation_settled": true, "thickest_mixed_layer_angstrom": 0.0, "contact_atoms": 36, "contact_atoms_over_3.6_angstrom_from_the_semiconductors": 25, "structure_from_the_learned_potential": {"lattice_angstrom": [[4.358, 4.358, 0.0], [-4.358, 4.358, 0.0], [2.942, -1.164, 37.251]], "species": ["Ti", "Ti", "Si", "Si", "Si", "Si", "Ti", "Ti", "Ti", "Ti", "Al", "Ga", "Sb", "Sb", "Al", "Sb", "Sb", "Ga", "Ga", "Sb", "Sb", "Al", "Al", "Sb", "Sb", "Ga", "Ga", "Sb", "Sb", "Al", "Al", "Sb", "Sb", "Ga", "Ga", "Sb", "Sb", "Al", "Al", "Sb", "Sb", "Ga", "Ti", "Ti", "Ti", "Ti", "Si", "Si", "Si", "Si", "Ti", "Ti", "Ti", "Ti", "Si", "Si", "Si", "Si", "Ti", "Ti", "Ti", "Ti", "Si", "Si", "Si", "Si", "Ti", "Ti"], "cartesian_positions_angstrom": [[0.962, 4.761, -16.489], [-1.894, 3.244, -16.482], [3.32, 5.225, -15.68], [-1.426, 5.603, -15.675], [0.177, 2.762, -15.019], [0.483, 6.818, -14.977], [2.512, 3.281, -14.277], [-3.378, 4.795, -14.24], [-0.229, 4.714, -13.622], [-1.908, 2.021, -13.569], [-0.071, 6.987, -12.159], [0.272, 2.151, -12.043], [1.973, 4.292, -11.753], [-2.18, 4.348, -11.737], [2.211, 6.481, -10.17], [-0.264, 6.555, -9.26], [0.278, 2.141, -9.178], [0.004, -0.05, -7.698], [-0.006, 4.369, -7.73], [2.179, 4.358, -6.152], [-2.179, 4.358, -6.152], [2.179, 2.179, -4.608], [2.179, 6.537, -4.608], [0.0, 6.537, -3.064], [0.0, 2.179, -3.064], [0.0, 0.0, -1.532], [0.0, 4.358, -1.532], [2.179, 4.358, 0.0], [-2.179, 4.358, 0.0], [2.179, 2.179, 1.544], [2.179, 6.537, 1.544], [0.0, 6.537, 3.088], [0.0, 2.179, 3.088], [0.0, 0.0, 4.62], [0.0, 4.358, 4.62], [2.179, 4.358, 6.152], [-2.179, 4.358, 6.152], [2.132, 2.181, 7.672], [2.181, 6.517, 7.704], [-0.025, 2.664, 9.219], [-0.049, 6.597, 9.229], [-3.088, 4.482, 10.024], [2.239, 6.246, 11.093], [-0.669, 4.652, 11.142], [-0.679, 7.694, 11.861], [0.779, 1.879, 11.9], [1.344, 4.219, 12.488], [-2.704, 3.829, 12.538], [-1.521, 5.764, 13.239], [3.22, 5.376, 13.255], [-0.64, 3.392, 14.034], [0.844, 6.234, 14.033], [-3.521, 4.869, 14.765], [2.335, 3.375, 14.759], [-1.156, 5.344, 15.579], [2.8, 5.744, 15.584], [0.013, 7.299, 16.232], [0.406, 2.549, 16.234], [-1.98, 3.416, 17.05], [0.875, 4.912, 17.047], [-1.988, 6.406, 17.757], [-0.49, 0.544, 17.755], [0.373, 6.882, 18.57], [-0.015, 2.905, 18.572], [-2.816, 4.482, 19.226], [1.942, 4.08, 19.228], [-0.447, 4.937, 20.023], [-1.955, 2.09, 20.036]]}, "structure_relaxed_in_r2scan": {"lattice_angstrom": [[4.358, 4.358, 0.0], [-4.358, 4.358, 0.0], [2.932, -1.172, 37.282]], "species": ["Ti", "Ti", "Si", "Si", "Si", "Si", "Ti", "Ti", "Ti", "Ti", "Al", "Ga", "Sb", "Sb", "Al", "Sb", "Sb", "Ga", "Ga", "Sb", "Sb", "Al", "Al", "Sb", "Sb", "Ga", "Ga", "Sb", "Sb", "Al", "Al", "Sb", "Sb", "Ga", "Ga", "Sb", "Sb", "Al", "Al", "Sb", "Sb", "Ga", "Ti", "Ti", "Ti", "Ti", "Si", "Si", "Si", "Si", "Ti", "Ti", "Ti", "Ti", "Si", "Si", "Si", "Si", "Ti", "Ti", "Ti", "Ti", "Si", "Si", "Si", "Si", "Ti", "Ti"], "cartesian_positions_angstrom": [[0.97, 4.753, -16.493], [-1.914, 3.254, -16.494], [3.315, 5.214, -15.704], [-1.441, 5.606, -15.706], [0.176, 2.756, -15.072], [0.476, 6.821, -14.997], [2.492, 3.284, -14.266], [-3.373, 4.785, -14.231], [-0.234, 4.706, -13.685], [-1.883, 2.035, -13.62], [-0.077, 6.927, -12.111], [0.264, 2.14, -11.926], [1.974, 4.322, -11.764], [-2.152, 4.343, -11.723], [2.201, 6.47, -10.139], [-0.265, 6.555, -9.254], [0.258, 2.14, -9.138], [0.005, -0.055, -7.667], [-0.008, 4.376, -7.703], [2.179, 4.358, -6.152], [-2.179, 4.358, -6.152], [2.179, 2.179, -4.608], [2.179, 6.537, -4.608], [0.0, 6.537, -3.064], [0.0, 2.179, -3.064], [0.0, 0.0, -1.532], [0.0, 4.358, -1.532], [2.179, 4.358, 0.0], [-2.179, 4.358, 0.0], [2.179, 2.179, 1.544], [2.179, 6.537, 1.544], [0.0, 6.537, 3.088], [0.0, 2.179, 3.088], [0.0, 0.0, 4.62], [0.0, 4.358, 4.62], [2.179, 4.358, 6.152], [-2.179, 4.358, 6.152], [2.116, 2.178, 7.681], [2.171, 6.527, 7.686], [-0.052, 2.683, 9.198], [-0.026, 6.57, 9.237], [-3.104, 4.497, 10.044], [2.296, 6.252, 11.117], [-0.657, 4.62, 11.131], [-0.653, 7.697, 11.832], [0.745, 1.881, 11.894], [1.352, 4.218, 12.519], [-2.687, 3.838, 12.553], [-1.521, 5.786, 13.221], [3.227, 5.376, 13.275], [-0.618, 3.384, 14.025], [0.835, 6.251, 14.008], [-3.514, 4.858, 14.759], [2.322, 3.387, 14.774], [-1.153, 5.335, 15.569], [2.791, 5.754, 15.589], [0.019, 7.295, 16.23], [0.407, 2.552, 16.236], [-1.997, 3.435, 17.053], [0.89, 4.899, 17.052], [-1.984, 6.379, 17.762], [-0.514, 0.549, 17.755], [0.361, 6.874, 18.574], [-0.023, 2.893, 18.57], [-2.828, 4.478, 19.231], [1.938, 4.071, 19.232], [-0.464, 4.942, 20.024], [-1.947, 2.075, 20.043]]}}, {"contact_face": "(001)", "contact_strains_percent": [5.9, -5.1], "area_angstrom2": 95.0, "formula": "Al25Ga21Sb45Si50Ti55", "electron_barrier_eV": 0.42, "hole_barrier_eV": 0.43, "interface_energy_J_per_m2": 1.54, "k_mesh": [4, 4, 1], "largest_force_eV_per_angstrom": 0.056, "relaxation_settled": true, "thickest_mixed_layer_angstrom": 0.6, "contact_atoms": 105, "contact_atoms_over_3.6_angstrom_from_the_semiconductors": 72, "structure_from_the_learned_potential": {"lattice_angstrom": [[4.358, 8.716, 0.0], [-8.716, 4.358, 0.0], [4.294, 2.2, 44.226]], "species": ["Ti", "Ti", "Ti", "Ti", "Si", "Si", "Si", "Si", "Si", "Si", "Ti", "Si", "Si", "Ti", "Ti", "Ti", "Ti", "Ti", "Ti", "Ti", "Si", "Si", "Sb", "Ti", "Ti", "Sb", "Sb", "Sb", "Sb", "Al", "Al", "Al", "Al", "Al", "Sb", "Sb", "Sb", "Sb", "Sb", "Ga", "Ga", "Ga", "Ga", "Ga", "Sb", "Sb", "Sb", "Sb", "Sb", "Al", "Al", "Al", "Al", "Al", "Sb", "Sb", "Sb", "Sb", "Sb", "Ga", "Ga", "Ga", "Ga", "Ga", "Sb", "Sb", "Sb", "Sb", "Sb", "Al", "Al", "Al", "Al", "Al", "Sb", "Sb", "Sb", "Sb", "Sb", "Ga", "Ga", "Ga", "Ga", "Ga", "Sb", "Sb", "Sb", "Sb", "Sb", "Al", "Al", "Al", "Al", "Al", "Sb", "Sb", "Sb", "Sb", "Sb", "Ga", "Ga", "Ga", "Ga", "Ga", "Sb", "Sb", "Sb", "Sb", "Sb", "Al", "Al", "Al", "Al", "Ga", "Al", "Ti", "Ti", "Si", "Ti", "Si", "Ti", "Si", "Si", "Ti", "Si", "Si", "Ti", "Si", "Si", "Ti", "Ti", "Ti", "Ti", "Ti", "Ti", "Ti", "Si", "Si", "Si", "Si", "Si", "Si", "Si", "Si", "Ti", "Ti", "Ti", "Ti", "Ti", "Ti", "Ti", "Ti", "Si", "Si", "Si", "Si", "Si", "Si", "Si", "Si", "Ti", "Ti", "Ti", "Ti", "Ti", "Ti", "Ti", "Ti", "Si", "Si", "Si", "Si", "Si", "Si", "Si", "Si", "Ti", "Ti", "Ti", "Ti", "Ti", "Ti", "Ti", "Ti", "Si", "Si", "Si", "Si", "Si", "Si", "Si", "Si", "Ti", "Ti", "Ti", "Ti"], "cartesian_positions_angstrom": [[-6.007, 4.416, -16.201], [-2.786, 5.564, -16.141], [3.831, 7.796, -16.125], [0.568, 6.654, -16.088], [-2.692, 10.81, -16.066], [-3.757, 3.188, -16.051], [-0.521, 4.324, -16.032], [-5.912, 9.778, -16.021], [-1.551, 7.55, -15.066], [1.701, 8.679, -14.998], [-3.806, 8.713, -14.993], [-5.041, 6.409, -14.933], [-7.976, 5.445, -14.888], [-1.601, 2.291, -14.888], [-0.597, 9.97, -14.89], [1.586, 3.522, -14.825], [-4.289, 4.178, -13.827], [-3.002, 11.832, -13.787], [-0.805, 5.166, -13.687], [2.628, 6.301, -13.657], [-3.033, 6.445, -13.605], [3.473, 8.696, -13.413], [0.161, 7.786, -13.032], [0.216, 1.984, -12.427], [-5.018, 7.233, -12.417], [-3.64, 9.609, -12.372], [-2.315, 3.29, -12.238], [1.412, 4.448, -12.082], [-6.207, 4.649, -11.87], [-1.999, 6.015, -11.244], [2.24, 7.146, -10.918], [2.244, 9.792, -10.691], [-2.21, 11.072, -10.569], [-6.606, 6.743, -10.23], [-4.102, 6.604, -9.376], [-0.02, 6.578, -9.372], [0.079, 10.747, -9.253], [-4.444, 10.986, -9.16], [-0.184, 2.16, -9.071], [-4.336, 4.317, -7.792], [-4.325, 8.756, -7.718], [0.006, -0.024, -7.589], [-0.017, 4.494, -7.713], [-0.041, 8.637, -7.685], [-6.537, 4.358, -6.152], [2.179, 4.358, -6.152], [2.179, 8.716, -6.152], [-2.179, 4.358, -6.152], [-2.179, 8.716, -6.152], [-2.179, 10.896, -4.608], [-6.537, 6.537, -4.608], [2.179, 6.537, -4.608], [-2.179, 2.179, -4.608], [-2.179, 6.537, -4.608], [-4.358, 2.179, -3.064], [-4.358, 6.537, -3.064], [-4.358, 10.896, -3.064], [0.0, 2.179, -3.064], [0.0, 6.537, -3.064], [-4.358, 4.358, -1.532], [-4.358, 8.716, -1.532], [0.0, 0.0, -1.532], [0.0, 4.358, -1.532], [0.0, 8.716, -1.532], [-6.537, 4.358, 0.0], [2.179, 4.358, 0.0], [2.179, 8.716, 0.0], [-2.179, 4.358, 0.0], [-2.179, 8.716, 0.0], [-2.179, 10.896, 1.544], [-6.537, 6.537, 1.544], [2.179, 6.537, 1.544], [-2.179, 2.179, 1.544], [-2.179, 6.537, 1.544], [-4.358, 2.179, 3.088], [-4.358, 6.537, 3.088], [-4.358, 10.896, 3.088], [0.0, 2.179, 3.088], [0.0, 6.537, 3.088], [-4.358, 4.358, 4.62], [-4.358, 8.716, 4.62], [0.0, 0.0, 4.62], [0.0, 4.358, 4.62], [0.0, 8.716, 4.62], [-6.537, 4.358, 6.152], [2.179, 4.358, 6.152], [2.179, 8.716, 6.152], [-2.179, 4.358, 6.152], [-2.179, 8.716, 6.152], [-2.178, 10.901, 7.676], [-6.534, 6.537, 7.695], [2.166, 6.536, 7.7], [-2.173, 2.18, 7.688], [-2.189, 6.532, 7.683], [-4.361, 2.315, 9.207], [-4.346, 10.856, 9.224], [0.002, 2.128, 9.24], [-0.032, 6.595, 9.241], [-4.356, 6.441, 9.246], [0.004, 8.876, 10.689], [-4.307, 8.629, 10.702], [-0.16, 4.36, 10.705], [-4.245, 12.997, 10.805], [-4.393, 4.366, 10.957], [2.1, 4.286, 12.097], [2.223, 8.775, 12.149], [-2.16, 8.732, 12.256], [-2.185, 4.26, 12.513], [-6.547, 4.225, 12.542], [-1.2, 6.557, 13.476], [1.566, 6.646, 13.55], [-6.982, 6.531, 13.89], [-1.944, 1.96, 14.02], [-4.465, 2.251, 14.462], [-2.917, 9.98, 14.555], [-5.62, 8.911, 14.599], [-6.354, 4.054, 15.519], [0.09, 1.053, 15.519], [-2.942, 5.118, 15.548], [-5.113, 6.48, 15.553], [3.494, 7.32, 15.636], [1.214, 8.678, 15.664], [-2.055, 7.552, 15.67], [0.214, 6.399, 15.802], [-0.844, 4.194, 16.606], [-4.2, 3.193, 16.748], [1.417, 2.947, 16.749], [2.345, 5.364, 16.817], [-3.114, 10.871, 16.843], [-1.953, 1.871, 16.834], [-0.902, 9.506, 16.849], [-4.106, 8.469, 16.858], [-8.261, 4.532, 18.036], [-4.961, 5.589, 18.041], [-1.71, 6.67, 18.099], [1.534, 7.756, 18.106], [-2.696, 4.313, 18.16], [-6.01, 3.268, 18.238], [0.49, 5.374, 18.245], [-4.941, 10.885, 18.28], [-7.087, 6.504, 19.187], [-1.66, 1.043, 19.221], [-3.831, 7.592, 19.227], [-0.573, 8.69, 19.236], [-0.62, 3.368, 19.333], [-3.885, 2.322, 19.326], [-6.069, 8.845, 19.364], [-2.797, 9.949, 19.364], [0.233, 6.291, 20.613], [-3.031, 5.185, 20.574], [3.495, 7.398, 20.634], [-6.303, 4.117, 20.612], [-2.005, 7.542, 20.713], [-5.267, 6.453, 20.696], [1.258, 8.642, 20.714], [0.186, 1.018, 20.687], [-0.908, 4.272, 21.712], [-4.179, 3.186, 21.713], [2.359, 5.372, 21.735], [-3.094, 10.822, 21.737], [1.331, 3.014, 21.829], [-1.939, 1.925, 21.828], [-4.125, 8.464, 21.84], [-0.861, 9.556, 21.839], [-1.713, 6.671, 23.089], [-4.976, 5.588, 23.086], [1.556, 7.761, 23.093], [-8.242, 4.498, 23.086], [0.522, 5.408, 23.205], [-2.74, 4.321, 23.192], [-4.922, 10.865, 23.221], [-6.006, 3.239, 23.21], [-7.1, 6.501, 24.22], [-1.643, 1.049, 24.215], [-3.834, 7.601, 24.219], [-0.567, 8.684, 24.215], [-0.618, 3.395, 24.327], [-3.88, 2.305, 24.315], [-6.07, 8.849, 24.334], [-2.8, 9.952, 24.351], [0.231, 6.286, 25.582], [-3.034, 5.2, 25.574], [3.504, 7.381, 25.599], [-6.3, 4.118, 25.592], [-2.006, 7.557, 25.69], [-5.264, 6.467, 25.703], [1.264, 8.634, 25.692], [0.184, 1.002, 25.72], [-0.912, 4.268, 26.704], [-4.185, 3.177, 26.678], [2.366, 5.364, 26.709], [-3.085, 10.833, 26.746], [1.328, 3.015, 26.826], [-1.945, 1.921, 26.806], [-4.117, 8.468, 26.871], [-0.854, 9.548, 26.848]]}, "structure_relaxed_in_r2scan": {"lattice_angstrom": [[4.358, 8.716, 0.0], [-8.716, 4.358, 0.0], [4.301, 2.212, 44.232]], "species": ["Ti", "Ti", "Ti", "Ti", "Si", "Si", "Si", "Si", "Si", "Si", "Ti", "Si", "Si", "Ti", "Ti", "Ti", "Ti", "Ti", "Ti", "Ti", "Si", "Si", "Sb", "Ti", "Ti", "Sb", "Sb", "Sb", "Sb", "Al", "Al", "Al", "Al", "Al", "Sb", "Sb", "Sb", "Sb", "Sb", "Ga", "Ga", "Ga", "Ga", "Ga", "Sb", "Sb", "Sb", "Sb", "Sb", "Al", "Al", "Al", "Al", "Al", "Sb", "Sb", "Sb", "Sb", "Sb", "Ga", "Ga", "Ga", "Ga", "Ga", "Sb", "Sb", "Sb", "Sb", "Sb", "Al", "Al", "Al", "Al", "Al", "Sb", "Sb", "Sb", "Sb", "Sb", "Ga", "Ga", "Ga", "Ga", "Ga", "Sb", "Sb", "Sb", "Sb", "Sb", "Al", "Al", "Al", "Al", "Al", "Sb", "Sb", "Sb", "Sb", "Sb", "Ga", "Ga", "Ga", "Ga", "Ga", "Sb", "Sb", "Sb", "Sb", "Sb", "Al", "Al", "Al", "Al", "Ga", "Al", "Ti", "Ti", "Si", "Ti", "Si", "Ti", "Si", "Si", "Ti", "Si", "Si", "Ti", "Si", "Si", "Ti", "Ti", "Ti", "Ti", "Ti", "Ti", "Ti", "Si", "Si", "Si", "Si", "Si", "Si", "Si", "Si", "Ti", "Ti", "Ti", "Ti", "Ti", "Ti", "Ti", "Ti", "Si", "Si", "Si", "Si", "Si", "Si", "Si", "Si", "Ti", "Ti", "Ti", "Ti", "Ti", "Ti", "Ti", "Ti", "Si", "Si", "Si", "Si", "Si", "Si", "Si", "Si", "Ti", "Ti", "Ti", "Ti", "Ti", "Ti", "Ti", "Ti", "Si", "Si", "Si", "Si", "Si", "Si", "Si", "Si", "Ti", "Ti", "Ti", "Ti"], "cartesian_positions_angstrom": [[-6.017, 4.384, -16.207], [-2.799, 5.542, -16.147], [3.824, 7.789, -16.122], [0.564, 6.643, -16.114], [-2.703, 10.779, -16.066], [-3.761, 3.162, -16.043], [-0.528, 4.315, -16.02], [-5.919, 9.766, -16.027], [-1.568, 7.543, -15.052], [1.691, 8.68, -14.995], [-3.83, 8.686, -15.009], [-5.063, 6.391, -14.95], [-7.97, 5.426, -14.888], [-1.587, 2.275, -14.908], [-0.599, 9.951, -14.913], [1.578, 3.518, -14.803], [-4.323, 4.189, -13.84], [-3.001, 11.825, -13.795], [-0.828, 5.173, -13.683], [2.597, 6.309, -13.685], [-3.064, 6.454, -13.615], [3.467, 8.696, -13.439], [0.154, 7.793, -13.032], [0.205, 1.974, -12.457], [-5.082, 7.256, -12.486], [-3.663, 9.606, -12.378], [-2.339, 3.239, -12.29], [1.378, 4.459, -12.081], [-6.192, 4.635, -11.877], [-1.958, 5.991, -11.249], [2.304, 7.209, -10.985], [2.224, 9.864, -10.626], [-2.22, 11.062, -10.581], [-6.616, 6.747, -10.252], [-4.101, 6.608, -9.383], [0.03, 6.59, -9.377], [0.057, 10.761, -9.222], [-4.448, 10.99, -9.155], [-0.165, 2.178, -9.039], [-4.346, 4.34, -7.778], [-4.324, 8.755, -7.709], [0.009, -0.014, -7.578], [-0.006, 4.509, -7.702], [-0.036, 8.637, -7.67], [-6.537, 4.358, -6.152], [2.179, 4.358, -6.152], [2.179, 8.716, -6.152], [-2.179, 4.358, -6.152], [-2.179, 8.716, -6.152], [-2.179, 10.896, -4.608], [-6.537, 6.537, -4.608], [2.179, 6.537, -4.608], [-2.179, 2.179, -4.608], [-2.179, 6.537, -4.608], [-4.358, 2.179, -3.064], [-4.358, 6.537, -3.064], [-4.358, 10.896, -3.064], [0.0, 2.179, -3.064], [0.0, 6.537, -3.064], [-4.358, 4.358, -1.532], [-4.358, 8.716, -1.532], [0.0, 0.0, -1.532], [0.0, 4.358, -1.532], [0.0, 8.716, -1.532], [-6.537, 4.358, 0.0], [2.179, 4.358, 0.0], [2.179, 8.716, 0.0], [-2.179, 4.358, 0.0], [-2.179, 8.716, 0.0], [-2.179, 10.896, 1.544], [-6.537, 6.537, 1.544], [2.179, 6.537, 1.544], [-2.179, 2.179, 1.544], [-2.179, 6.537, 1.544], [-4.358, 2.179, 3.088], [-4.358, 6.537, 3.088], [-4.358, 10.896, 3.088], [0.0, 2.179, 3.088], [0.0, 6.537, 3.088], [-4.358, 4.358, 4.62], [-4.358, 8.716, 4.62], [0.0, 0.0, 4.62], [0.0, 4.358, 4.62], [0.0, 8.716, 4.62], [-6.537, 4.358, 6.152], [2.179, 4.358, 6.152], [2.179, 8.716, 6.152], [-2.179, 4.358, 6.152], [-2.179, 8.716, 6.152], [-2.175, 10.902, 7.685], [-6.53, 6.537, 7.701], [2.181, 6.537, 7.704], [-2.172, 2.182, 7.692], [-2.18, 6.533, 7.691], [-4.356, 2.328, 9.21], [-4.339, 10.878, 9.238], [0.006, 2.134, 9.24], [-0.012, 6.596, 9.243], [-4.348, 6.451, 9.249], [0.021, 8.879, 10.677], [-4.285, 8.645, 10.696], [-0.141, 4.366, 10.7], [-4.241, 13.025, 10.813], [-4.401, 4.378, 10.969], [2.114, 4.273, 12.097], [2.229, 8.802, 12.158], [-2.136, 8.769, 12.252], [-2.154, 4.285, 12.497], [-6.56, 4.225, 12.553], [-1.183, 6.599, 13.464], [1.58, 6.678, 13.577], [-6.977, 6.527, 13.943], [-1.902, 2.003, 14.035], [-4.451, 2.127, 14.51], [-2.934, 10.025, 14.556], [-5.594, 8.871, 14.561], [-6.348, 4.053, 15.51], [0.088, 1.067, 15.519], [-2.943, 5.097, 15.538], [-5.085, 6.494, 15.562], [3.493, 7.342, 15.644], [1.177, 8.668, 15.655], [-2.076, 7.561, 15.67], [0.17, 6.393, 15.81], [-0.85, 4.184, 16.608], [-4.207, 3.2, 16.752], [1.424, 2.942, 16.779], [2.336, 5.357, 16.784], [-3.122, 10.898, 16.854], [-1.97, 1.865, 16.858], [-0.922, 9.522, 16.871], [-4.105, 8.511, 16.877], [-8.272, 4.514, 18.048], [-4.962, 5.589, 18.041], [-1.712, 6.647, 18.088], [1.526, 7.741, 18.099], [-2.702, 4.296, 18.177], [-6.012, 3.275, 18.252], [0.494, 5.357, 18.242], [-4.951, 10.87, 18.277], [-7.093, 6.486, 19.192], [-1.666, 1.028, 19.222], [-3.828, 7.586, 19.224], [-0.581, 8.667, 19.239], [-0.626, 3.368, 19.341], [-3.901, 2.306, 19.33], [-6.076, 8.843, 19.351], [-2.801, 9.96, 19.378], [0.231, 6.277, 20.612], [-3.033, 5.182, 20.586], [3.492, 7.391, 20.633], [-6.31, 4.115, 20.626], [-2.009, 7.534, 20.718], [-5.269, 6.45, 20.693], [1.25, 8.632, 20.717], [0.179, 1.011, 20.692], [-0.913, 4.266, 21.72], [-4.184, 3.182, 21.716], [2.355, 5.363, 21.733], [-3.101, 10.82, 21.749], [1.325, 3.008, 21.826], [-1.943, 1.92, 21.827], [-4.128, 8.458, 21.836], [-0.87, 9.557, 21.839], [-1.715, 6.662, 23.097], [-4.98, 5.588, 23.079], [1.548, 7.759, 23.09], [-8.247, 4.494, 23.086], [0.521, 5.399, 23.205], [-2.746, 4.31, 23.196], [-4.929, 10.857, 23.224], [-6.006, 3.231, 23.214], [-7.099, 6.492, 24.22], [-1.649, 1.039, 24.216], [-3.836, 7.594, 24.222], [-0.573, 8.677, 24.217], [-0.622, 3.388, 24.326], [-3.885, 2.298, 24.319], [-6.074, 8.843, 24.339], [-2.806, 9.951, 24.354], [0.231, 6.276, 25.574], [-3.032, 5.19, 25.566], [3.497, 7.377, 25.601], [-6.302, 4.111, 25.593], [-2.01, 7.55, 25.702], [-5.266, 6.46, 25.707], [1.257, 8.63, 25.696], [0.182, 1.0, 25.716], [-0.913, 4.267, 26.705], [-4.185, 3.175, 26.674], [2.361, 5.366, 26.714], [-3.094, 10.836, 26.755], [1.326, 3.01, 26.823], [-1.948, 1.916, 26.808], [-4.127, 8.463, 26.865], [-0.86, 9.555, 26.84]]}}, {"contact_face": "(001)", "contact_strains_percent": [0.0, -3.6], "area_angstrom2": 114.0, "formula": "Al25Ga33Sb54Si48Ti50", "electron_barrier_eV": 0.54, "hole_barrier_eV": 0.31, "interface_energy_J_per_m2": 1.51, "rough_electron_barriers_at_the_semiconductors_upper_and_lower_faces_from_the_field_in_its_middle_eV": [0.68, 0.4], "k_mesh": [4, 2, 1], "largest_force_eV_per_angstrom": 0.08, "relaxation_settled": true, "thickest_mixed_layer_angstrom": 0.0, "contact_atoms": 98, "contact_atoms_over_3.6_angstrom_from_the_semiconductors": 59, "structure_from_the_learned_potential": {"lattice_angstrom": [[4.358, 8.716, 0.0], [-8.716, 8.716, 0.0], [-2.802, 6.055, 40.798]], "species": ["Si", "Si", "Si", "Si", "Si", "Ti", "Ti", "Ti", "Ti", "Ti", "Ti", "Si", "Ti", "Si", "Ti", "Ti", "Ti", "Si", "Si", "Si", "Ti", "Si", "Si", "Ti", "Si", "Ti", "Si", "Si", "Ti", "Ti", "Al", "Ga", "Ga", "Ga", "Ga", "Ga", "Ga", "Ga", "Sb", "Sb", "Sb", "Sb", "Sb", "Sb", "Al", "Al", "Al", "Al", "Al", "Al", "Sb", "Sb", "Sb", "Sb", "Sb", "Sb", "Ga", "Ga", "Ga", "Ga", "Ga", "Ga", "Sb", "Sb", "Sb", "Sb", "Sb", "Sb", "Al", "Al", "Al", "Al", "Al", "Al", "Sb", "Sb", "Sb", "Sb", "Sb", "Sb", "Ga", "Ga", "Ga", "Ga", "Ga", "Ga", "Sb", "Sb", "Sb", "Sb", "Sb", "Sb", "Al", "Al", "Al", "Al", "Al", "Al", "Sb", "Sb", "Sb", "Sb", "Sb", "Sb", "Ga", "Ga", "Ga", "Ga", "Ga", "Ga", "Sb", "Sb", "Sb", "Sb", "Sb", "Sb", "Al", "Al", "Al", "Al", "Al", "Al", "Sb", "Sb", "Sb", "Sb", "Sb", "Sb", "Ga", "Ga", "Ga", "Ga", "Ga", "Ga", "Sb", "Ga", "Sb", "Sb", "Sb", "Ga", "Sb", "Sb", "Si", "Ti", "Ti", "Ti", "Ti", "Si", "Si", "Ti", "Si", "Si", "Ti", "Ti", "Si", "Ti", "Ti", "Ti", "Si", "Si", "Ti", "Ti", "Ti", "Ti", "Ti", "Si", "Si", "Si", "Si", "Si", "Si", "Si", "Si", "Si", "Si", "Ti", "Ti", "Ti", "Ti", "Ti", "Ti", "Ti", "Ti", "Ti", "Ti", "Si", "Si", "Si", "Si", "Si", "Si", "Si", "Si", "Si", "Si", "Ti", "Ti", "Ti", "Ti", "Ti", "Ti", "Ti", "Ti", "Ti", "Ti", "Si", "Si", "Si", "Si", "Si"], "cartesian_positions_angstrom": [[-4.325, 5.997, -18.242], [0.972, 11.207, -18.218], [-5.206, 9.452, -18.184], [-6.031, 13.01, -18.104], [1.857, 7.766, -18.084], [-1.214, 12.456, -18.106], [-0.311, 9.0, -18.09], [0.541, 5.537, -18.064], [-7.337, 10.76, -18.029], [-6.488, 7.214, -18.026], [-2.868, 10.052, -16.862], [-3.317, 4.411, -16.875], [-3.744, 13.577, -16.814], [-4.198, 7.854, -16.81], [-1.99, 6.65, -16.798], [-1.097, 3.272, -16.781], [4.165, 8.417, -16.779], [-5.067, 11.324, -16.784], [2.047, 9.729, -16.64], [2.868, 6.204, -16.556], [0.101, 11.02, -15.745], [-2.075, 12.152, -15.637], [-1.156, 8.747, -15.615], [-5.078, 5.721, -15.628], [-0.143, 5.449, -15.556], [1.085, 7.674, -15.515], [0.616, 1.83, -15.48], [-2.958, 15.618, -15.472], [-5.901, 9.139, -15.457], [2.024, 4.045, -15.439], [-2.579, 5.012, -14.62], [-4.183, 11.009, -14.5], [-3.546, 7.93, -14.408], [-4.036, 13.568, -14.072], [-4.334, 17.267, -14.028], [-0.125, 3.564, -13.802], [-0.208, 12.363, -13.528], [-0.084, 9.632, -13.472], [-6.466, 8.809, -12.534], [-6.468, 13.105, -12.503], [2.17, 8.614, -12.478], [-2.191, 8.736, -12.174], [-2.237, 13.174, -12.092], [-2.051, 4.293, -12.067], [-6.54, 10.916, -10.918], [2.155, 6.507, -10.845], [-6.453, 6.754, -10.802], [2.152, 10.699, -10.739], [-2.355, 10.922, -10.66], [-2.048, 6.578, -10.648], [-4.338, 15.289, -9.312], [0.022, 2.15, -9.281], [-0.063, 10.869, -9.245], [-4.31, 6.557, -9.223], [-4.502, 10.912, -9.168], [0.102, 6.526, -9.147], [-4.359, 4.354, -7.697], [-4.362, 8.722, -7.669], [-4.364, 13.13, -7.704], [0.0, -0.008, -7.707], [0.002, 4.303, -7.685], [0.005, 8.729, -7.66], [-2.179, 13.075, -6.152], [-6.537, 8.716, -6.152], [2.179, 4.358, -6.152], [2.179, 8.716, -6.152], [-2.179, 4.358, -6.152], [-2.179, 8.716, -6.152], [-2.179, 10.896, -4.608], [-6.537, 6.537, -4.608], [-6.537, 10.896, -4.608], [2.179, 6.537, -4.608], [-2.179, 2.179, -4.608], [-2.179, 6.537, -4.608], [0.0, 10.896, -3.064], [-4.358, 6.537, -3.064], [-4.358, 10.896, -3.064], [-4.358, 15.254, -3.064], [0.0, 2.179, -3.064], [0.0, 6.537, -3.064], [-4.358, 4.358, -1.532], [-4.358, 8.716, -1.532], [-4.358, 13.075, -1.532], [0.0, 0.0, -1.532], [0.0, 4.358, -1.532], [0.0, 8.716, -1.532], [-2.179, 13.075, 0.0], [-6.537, 8.716, 0.0], [2.179, 4.358, 0.0], [2.179, 8.716, 0.0], [-2.179, 4.358, 0.0], [-2.179, 8.716, 0.0], [-2.179, 10.896, 1.544], [-6.537, 6.537, 1.544], [-6.537, 10.896, 1.544], [2.179, 6.537, 1.544], [-2.179, 2.179, 1.544], [-2.179, 6.537, 1.544], [0.0, 10.896, 3.088], [-4.358, 6.537, 3.088], [-4.358, 10.896, 3.088], [-4.358, 15.254, 3.088], [0.0, 2.179, 3.088], [0.0, 6.537, 3.088], [-4.358, 4.358, 4.62], [-4.358, 8.716, 4.62], [-4.358, 13.075, 4.62], [0.0, 0.0, 4.62], [0.0, 4.358, 4.62], [0.0, 8.716, 4.62], [-2.179, 13.075, 6.152], [-6.537, 8.716, 6.152], [2.179, 4.358, 6.152], [2.179, 8.716, 6.152], [-2.179, 4.358, 6.152], [-2.179, 8.716, 6.152], [-2.306, 10.91, 7.695], [-6.532, 6.494, 7.776], [-6.578, 10.89, 7.637], [2.294, 6.565, 7.669], [-2.243, 2.169, 7.687], [-2.283, 6.543, 7.722], [0.035, 6.483, 9.044], [0.001, 2.146, 9.138], [-0.113, 10.916, 9.197], [-4.48, 10.764, 9.248], [-4.346, 15.232, 9.378], [-4.396, 6.603, 9.429], [0.053, 8.64, 10.504], [0.739, 4.352, 10.483], [-7.72, 8.821, 10.654], [-3.879, 4.311, 10.706], [-5.406, 13.036, 10.829], [-5.18, 8.555, 11.31], [2.378, 8.947, 11.782], [-4.078, 11.0, 11.935], [-1.566, 4.221, 11.98], [-1.529, 8.158, 12.658], [-3.228, 14.96, 12.724], [0.369, 1.448, 12.821], [-0.248, 12.174, 13.388], [1.559, 5.207, 13.532], [-5.207, 7.005, 13.881], [-3.953, 9.192, 13.857], [-4.784, 12.692, 13.89], [-3.008, 5.785, 13.913], [-2.164, 2.241, 13.928], [-6.095, 10.445, 13.945], [0.864, 8.726, 13.967], [3.06, 7.461, 14.012], [-3.001, 11.346, 15.001], [-1.241, 4.399, 15.02], [-0.893, 10.034, 15.151], [-1.748, 13.621, 15.17], [-0.425, 0.854, 15.146], [0.876, 3.058, 15.17], [-6.963, 8.321, 15.182], [-0.036, 6.657, 15.183], [-3.936, 14.807, 15.226], [-2.231, 7.841, 15.223], [-3.603, 3.723, 16.328], [2.516, 5.46, 16.416], [-4.466, 7.196, 16.429], [1.649, 8.959, 16.422], [-5.339, 10.694, 16.427], [-1.433, 2.504, 16.512], [-4.04, 12.881, 16.516], [-3.193, 9.48, 16.528], [-2.299, 5.914, 16.543], [3.8, 7.701, 16.58], [-0.114, 10.321, 17.584], [-0.97, 13.79, 17.6], [-6.223, 8.566, 17.601], [1.625, 3.341, 17.586], [0.749, 6.829, 17.6], [-1.413, 8.087, 17.703], [-2.261, 11.569, 17.675], [-3.128, 15.032, 17.697], [0.339, 1.119, 17.686], [-0.523, 4.595, 17.694], [-2.206, 2.234, 18.956], [-3.073, 5.724, 18.983], [-3.944, 9.213, 18.975], [-4.815, 12.688, 18.958], [3.015, 7.449, 18.974], [0.871, 8.724, 19.032], [0.015, 12.206, 19.032], [-5.218, 6.977, 19.036], [-6.1, 10.462, 19.021], [1.745, 5.226, 19.022], [-2.171, 7.861, 20.146], [-3.031, 11.347, 20.122], [-3.91, 14.81, 20.116], [-0.446, 0.864, 20.111], [-1.314, 4.357, 20.135], [-0.883, 10.09, 20.215], [-1.743, 13.569, 20.223], [-7.005, 8.329, 20.174], [0.825, 3.094, 20.152], [-0.033, 6.587, 20.18], [1.63, 8.935, 21.476], [-3.581, 3.728, 21.497], [-4.423, 7.202, 21.471], [-5.319, 10.703, 21.44], [2.513, 5.46, 21.45], [-1.441, 2.449, 21.547], [-2.282, 5.956, 21.571], [-3.166, 9.46, 21.571], [-4.039, 12.93, 21.561], [3.8, 7.681, 21.532]]}, "structure_relaxed_in_r2scan": {"lattice_angstrom": [[4.358, 8.716, 0.0], [-8.716, 8.716, 0.0], [-2.804, 6.049, 40.815]], "species": ["Si", "Si", "Si", "Si", "Si", "Ti", "Ti", "Ti", "Ti", "Ti", "Ti", "Si", "Ti", "Si", "Ti", "Ti", "Ti", "Si", "Si", "Si", "Ti", "Si", "Si", "Ti", "Si", "Ti", "Si", "Si", "Ti", "Ti", "Al", "Ga", "Ga", "Ga", "Ga", "Ga", "Ga", "Ga", "Sb", "Sb", "Sb", "Sb", "Sb", "Sb", "Al", "Al", "Al", "Al", "Al", "Al", "Sb", "Sb", "Sb", "Sb", "Sb", "Sb", "Ga", "Ga", "Ga", "Ga", "Ga", "Ga", "Sb", "Sb", "Sb", "Sb", "Sb", "Sb", "Al", "Al", "Al", "Al", "Al", "Al", "Sb", "Sb", "Sb", "Sb", "Sb", "Sb", "Ga", "Ga", "Ga", "Ga", "Ga", "Ga", "Sb", "Sb", "Sb", "Sb", "Sb", "Sb", "Al", "Al", "Al", "Al", "Al", "Al", "Sb", "Sb", "Sb", "Sb", "Sb", "Sb", "Ga", "Ga", "Ga", "Ga", "Ga", "Ga", "Sb", "Sb", "Sb", "Sb", "Sb", "Sb", "Al", "Al", "Al", "Al", "Al", "Al", "Sb", "Sb", "Sb", "Sb", "Sb", "Sb", "Ga", "Ga", "Ga", "Ga", "Ga", "Ga", "Sb", "Ga", "Sb", "Sb", "Sb", "Ga", "Sb", "Sb", "Si", "Ti", "Ti", "Ti", "Ti", "Si", "Si", "Ti", "Si", "Si", "Ti", "Ti", "Si", "Ti", "Ti", "Ti", "Si", "Si", "Ti", "Ti", "Ti", "Ti", "Ti", "Si", "Si", "Si", "Si", "Si", "Si", "Si", "Si", "Si", "Si", "Ti", "Ti", "Ti", "Ti", "Ti", "Ti", "Ti", "Ti", "Ti", "Ti", "Si", "Si", "Si", "Si", "Si", "Si", "Si", "Si", "Si", "Si", "Ti", "Ti", "Ti", "Ti", "Ti", "Ti", "Ti", "Ti", "Ti", "Ti", "Si", "Si", "Si", "Si", "Si"], "cartesian_positions_angstrom": [[-4.326, 5.997, -18.258], [0.992, 11.213, -18.215], [-5.212, 9.459, -18.193], [-6.03, 13.016, -18.105], [1.872, 7.784, -18.088], [-1.214, 12.461, -18.08], [-0.31, 9.014, -18.059], [0.541, 5.555, -18.036], [-7.336, 10.766, -18.008], [-6.49, 7.208, -18.017], [-2.872, 10.05, -16.866], [-3.322, 4.423, -16.884], [-3.739, 13.572, -16.819], [-4.223, 7.844, -16.83], [-1.995, 6.662, -16.781], [-1.069, 3.301, -16.736], [4.191, 8.436, -16.808], [-5.064, 11.328, -16.773], [2.056, 9.736, -16.601], [2.87, 6.216, -16.56], [0.097, 11.019, -15.744], [-2.091, 12.13, -15.597], [-1.152, 8.76, -15.6], [-5.096, 5.727, -15.604], [-0.126, 5.478, -15.525], [1.083, 7.685, -15.504], [0.659, 1.82, -15.487], [-2.985, 15.627, -15.464], [-5.886, 9.144, -15.457], [2.064, 4.061, -15.428], [-2.558, 4.949, -14.628], [-4.134, 10.979, -14.483], [-3.504, 7.973, -14.457], [-4.057, 13.562, -14.083], [-4.286, 17.298, -14.025], [-0.207, 3.546, -13.885], [-0.217, 12.335, -13.526], [-0.091, 9.638, -13.464], [-6.421, 8.789, -12.528], [-6.542, 13.066, -12.503], [2.182, 8.614, -12.501], [-2.207, 8.738, -12.182], [-2.249, 13.184, -12.109], [-2.065, 4.294, -12.044], [-6.554, 10.895, -10.905], [2.14, 6.491, -10.865], [-6.457, 6.747, -10.792], [2.155, 10.696, -10.739], [-2.349, 10.927, -10.661], [-2.06, 6.586, -10.629], [-4.349, 15.28, -9.311], [0.015, 2.145, -9.26], [-0.06, 10.875, -9.238], [-4.322, 6.564, -9.201], [-4.501, 10.917, -9.164], [0.097, 6.534, -9.143], [-4.357, 4.354, -7.692], [-4.361, 8.729, -7.662], [-4.364, 13.128, -7.698], [-0.002, -0.015, -7.701], [0.002, 4.311, -7.683], [0.004, 8.734, -7.659], [-2.179, 13.075, -6.152], [-6.537, 8.716, -6.152], [2.179, 4.358, -6.152], [2.179, 8.716, -6.152], [-2.179, 4.358, -6.152], [-2.179, 8.716, -6.152], [-2.179, 10.896, -4.608], [-6.537, 6.537, -4.608], [-6.537, 10.896, -4.608], [2.179, 6.537, -4.608], [-2.179, 2.179, -4.608], [-2.179, 6.537, -4.608], [0.0, 10.896, -3.064], [-4.358, 6.537, -3.064], [-4.358, 10.896, -3.064], [-4.358, 15.254, -3.064], [0.0, 2.179, -3.064], [0.0, 6.537, -3.064], [-4.358, 4.358, -1.532], [-4.358, 8.716, -1.532], [-4.358, 13.075, -1.532], [0.0, 0.0, -1.532], [0.0, 4.358, -1.532], [0.0, 8.716, -1.532], [-2.179, 13.075, 0.0], [-6.537, 8.716, 0.0], [2.179, 4.358, 0.0], [2.179, 8.716, 0.0], [-2.179, 4.358, 0.0], [-2.179, 8.716, 0.0], [-2.179, 10.896, 1.544], [-6.537, 6.537, 1.544], [-6.537, 10.896, 1.544], [2.179, 6.537, 1.544], [-2.179, 2.179, 1.544], [-2.179, 6.537, 1.544], [0.0, 10.896, 3.088], [-4.358, 6.537, 3.088], [-4.358, 10.896, 3.088], [-4.358, 15.254, 3.088], [0.0, 2.179, 3.088], [0.0, 6.537, 3.088], [-4.358, 4.358, 4.62], [-4.358, 8.716, 4.62], [-4.358, 13.075, 4.62], [0.0, 0.0, 4.62], [0.0, 4.358, 4.62], [0.0, 8.716, 4.62], [-2.179, 13.075, 6.152], [-6.537, 8.716, 6.152], [2.179, 4.358, 6.152], [2.179, 8.716, 6.152], [-2.179, 4.358, 6.152], [-2.179, 8.716, 6.152], [-2.298, 10.905, 7.697], [-6.557, 6.496, 7.771], [-6.592, 10.896, 7.626], [2.284, 6.565, 7.672], [-2.215, 2.169, 7.678], [-2.278, 6.54, 7.72], [0.028, 6.474, 9.045], [0.009, 2.148, 9.159], [-0.089, 10.92, 9.174], [-4.492, 10.808, 9.236], [-4.364, 15.207, 9.399], [-4.41, 6.592, 9.413], [0.045, 8.651, 10.479], [0.71, 4.363, 10.532], [-7.721, 8.798, 10.66], [-3.942, 4.303, 10.726], [-5.443, 13.06, 10.918], [-5.135, 8.576, 11.193], [2.388, 8.906, 11.773], [-4.145, 10.993, 11.933], [-1.614, 4.209, 11.965], [-1.502, 8.184, 12.661], [-3.155, 14.941, 12.76], [0.342, 1.514, 12.844], [-0.225, 12.184, 13.377], [1.595, 5.223, 13.545], [-5.194, 6.998, 13.887], [-3.95, 9.19, 13.869], [-4.763, 12.693, 13.894], [-2.955, 5.816, 13.868], [-2.143, 2.238, 13.926], [-6.107, 10.445, 13.881], [0.883, 8.727, 13.95], [3.079, 7.453, 14.016], [-2.987, 11.34, 15.021], [-1.248, 4.396, 15.06], [-0.862, 10.047, 15.152], [-1.72, 13.607, 15.202], [-0.415, 0.849, 15.153], [0.891, 3.067, 15.17], [-6.945, 8.32, 15.177], [-0.023, 6.668, 15.18], [-3.921, 14.788, 15.237], [-2.219, 7.852, 15.232], [-3.594, 3.732, 16.342], [2.516, 5.462, 16.396], [-4.459, 7.201, 16.439], [1.642, 8.963, 16.408], [-5.341, 10.692, 16.395], [-1.429, 2.498, 16.516], [-4.039, 12.871, 16.54], [-3.195, 9.476, 16.549], [-2.297, 5.928, 16.558], [3.796, 7.694, 16.588], [-0.104, 10.326, 17.591], [-0.956, 13.795, 17.618], [-6.209, 8.568, 17.61], [1.64, 3.345, 17.579], [0.761, 6.834, 17.596], [-1.423, 8.089, 17.726], [-2.264, 11.568, 17.689], [-3.13, 15.029, 17.71], [0.339, 1.112, 17.696], [-0.532, 4.589, 17.696], [-2.192, 2.235, 18.964], [-3.06, 5.735, 18.997], [-3.935, 9.214, 18.996], [-4.803, 12.693, 18.982], [3.025, 7.451, 18.988], [0.873, 8.723, 19.039], [0.018, 12.208, 19.046], [-5.217, 6.979, 19.054], [-6.095, 10.468, 19.021], [1.748, 5.224, 19.022], [-2.167, 7.867, 20.171], [-3.025, 11.346, 20.148], [-3.902, 14.812, 20.136], [-0.442, 0.862, 20.123], [-1.311, 4.352, 20.144], [-0.872, 10.091, 20.231], [-1.73, 13.575, 20.247], [-6.991, 8.341, 20.193], [0.835, 3.094, 20.157], [-0.023, 6.586, 20.18], [1.629, 8.932, 21.483], [-3.587, 3.728, 21.504], [-4.427, 7.199, 21.484], [-5.33, 10.709, 21.443], [2.503, 5.459, 21.454], [-1.432, 2.448, 21.571], [-2.262, 5.963, 21.59], [-3.158, 9.468, 21.618], [-4.026, 12.941, 21.588], [3.814, 7.684, 21.555]]}}], "notes_on_the_results": {"notes": ["the search could add or remove atoms at the chemical potentials given, as if from a reservoir, and the interface energy includes what that gained; had the two crystals been their only source, with pure elements left over or the alloy's proportions shifted, the same cells would give 1.77 J/m², or less if those elements reacted in turn", "along (001) this ordered alloy is a stack of pure planes, and the search tried only three of each face's four endings, so which parent compound's layer meets the contact, and a surplus of up to a plane, may come from that limit or from only a slight preference"]}, "run_times": ["structure search with the learned potential PET-MAD, 3 runs (68 to 210 atoms): 304 to 694 s each on 16 vCPUs (Intel Xeon).", "r²SCAN relaxation in our DFT code, 2 runs (68 to 196 atoms): 52 to 202 s each on 16 vCPUs (Intel Xeon).", "r²SCAN single point in our DFT code (68 atoms): 118 s on 16 vCPUs (Intel Xeon).", "r²SCAN single point in our DFT code, 2 runs (196 to 210 atoms): 195 to 252 s each on 60 vCPUs (Intel Xeon).", "r²SCAN relaxation in our DFT code (210 atoms): 303 s on 60 vCPUs (Intel Xeon)."]}